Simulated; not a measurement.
{"formula": "CaBi2O3(TeO3)", "space_group": "R3", "property": "orbital make-up of the electronic states", "method": {"name": "r²SCAN, with Löwdin's projections of the states", "program": "our DFT code", "known_error": "In our tests on 61 crystals, our DFT code and VASP agreed within 0.05 eV on a centre and 1 point on a share nine times in ten, but another choice of orbitals often changes a share by 10 to 60% of itself, and typically moves a centre by 0.1 eV, or by 0.3 for an early metal's d and 0.7 for a metal's p."}, "notes": ["Our DFT code projects the states on free atoms' orbitals, made orthogonal by Löwdin's method, and our own script averages over energy, so counts and shares are approximate.", "A shell's centre is the mean energy of the middle 80% of its filled states, over all its element's atoms, and its marks are the means around their 10% and 90% points. Its count includes its share of the bonds, so a formally empty shell has one too.", "What a shell has below the lowest energy that is counted, as in the 2s bands of N, O and F, is left out, so its count can be short.", "Energies are from the valence-band top, and states are counted down to −12 eV, or −17 for Bi 6s and Te 5s. A shell may have gaps between its marks, so its centre is a mean and needn't be a level. Weight in a distant band can pull a mark far out, and the centre too.", "The shares of the highest filled and the lowest empty state are means over any states that are degenerate with them. Those within 0.3 eV can differ, since a flatter band nearby can outweigh that state.", "The rest of the states lies in shells that aren't named, such as most elements' outer s, or in no orbital, as between the atoms. Most metals' empty p shells aren't projected on, so their neighbours' counts and shares take in part of that weight.", "The empty d shell of Ca is projected on for the shares, and not for the counts.", "The d shell of Ca is wide enough to take in part of the neighbours' states, so its weight in the filled states can be too high.", "These states are calculated without spin–orbit coupling, which would split Bi 6p and Te 5p.", "The remaining notes are on the crystal's structure and ground state.", "With spin–orbit coupling a gap in r²SCAN is usually too narrow, so it needn't be nearer the real one than the gap without."], "values": {"filled_shells": {"Bi 6s": {"electrons_per_atom": 1.7, "centre_eV": -8.8, "lower_mark_eV": -10.8, "upper_mark_eV": -1.3}, "Bi 6p": {"electrons_per_atom": 1.4, "centre_eV": -4.02, "lower_mark_eV": -5.7, "upper_mark_eV": -1.8}, "Te 5s": {"electrons_per_atom": 1.4, "centre_eV": -8.99, "lower_mark_eV": -10.8, "upper_mark_eV": -1.0}, "Te 5p": {"electrons_per_atom": 1.9, "centre_eV": -5.06, "lower_mark_eV": -5.8, "upper_mark_eV": -1.9}, "O 2p": {"electrons_per_atom": 5.1, "centre_eV": -3.02, "lower_mark_eV": -6.1, "upper_mark_eV": -1.1}}, "shares_within_0.3_eV_of_the_valence_band_top_percent": {"O 2p": 78, "Te 5s": 7, "Bi 6s": 7, "Te 5p": 4, "Bi 6p": 1, "Ca 3d": 1, "the rest": 2}, "shares_within_0.3_eV_of_the_conduction_band_bottom_percent": {"Bi 6p": 47, "Te 5p": 17, "O 2p": 13, "Ca 3d": 4, "Bi 6s": 1, "Te 5s": 1, "the rest": 18}, "shares_of_the_highest_filled_state_percent": {"O 2p": 80, "Te 5s": 8, "Bi 6s": 7, "Te 5p": 3, "Ca 3d": 1, "the rest": 1}, "shares_of_the_lowest_empty_state_percent": {"Bi 6p": 47, "Te 5p": 17, "O 2p": 12, "Ca 3d": 5, "Bi 6s": 1, "the rest": 18}}, "structure": {"cell": {"a": 6.134, "c": 14.572}, "sites": [["Ca", "3a", 0, 0, 0], ["Bi", "3a", 0, 0, 0.2179], ["Bi", "3a", 0, 0, 0.7398], ["Te", "3a", 0, 0, 0.5196], ["O", "9b", 0.0459, 0.7728, 0.6001], ["O", "9b", 0.0776, 0.3887, 0.7865]], "relaxed_in": "r²SCAN", "starting_structure": "a calculated one from the Alexandria database"}, "ground_state": {"method": "r²SCAN", "program": "our DFT code", "energy_above_hull_meV_per_atom": 110, "magnetic_order": "none"}, "notes_on_the_results": {"notes": ["The remaining notes are on the crystal's structure and ground state.", "Without spin–orbit coupling, a wide gap in r²SCAN of an oxide of Bi is typically within about 10% of the measured edge of absorption."]}, "run_times": {"this_property": ["Our DFT code, r²SCAN single point with density of states, 2 runs (10 atoms, 5×5×5 k-mesh, 11×11×11 k-mesh for the density of states): 22 to 33 s each on 16 vCPUs.", "Of these, the runs added for the analysis of the shells (methods run: r²SCAN) used 5.9 vCPU-minutes.", "Of these, the runs added for the analysis of the band edges (methods run: r²SCAN) used 8.8 vCPU-minutes.", "A calculation may also rest on runs that weren't added for it."]}}